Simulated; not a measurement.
{"formula": "Sr4AsSe2Cl", "space_group": "I4/mmm", "property": "electric field gradients and quadrupole couplings", "method": {"name": "r²SCAN+rVV10", "program": "dft", "known_error": "In our tests on 74 crystals, 83 quadrupole couplings of various elements lay typically 10% from the measured ones, and within 25% four times in five, though small ones can be far off."}, "notes": ["The gradients are for atoms at rest. Vzz is the tensor's principal value of largest size. A coupling is the size of eQVzz/h, for the isotope's tabulated quadrupole moment Q (Stone, IAEA, INDC(NDS)-0833, 2021). A site's number counts its element's sites in the structure's order.", "The remaining notes are on the crystal's structure and ground state.", "The gap in r²SCAN+rVV10 is typically 20 to 30% too narrow, by our tests."], "caution": "Some of these results are doubtful; see the notes after them.", "structure": {"cell": {"a": 6.209, "c": 12.579}, "sites": [["Sr", "4c", 0, 0.5, 0], ["Sr", "4e", 0, 0, 0.2388], ["As", "2a", 0, 0, 0], ["Se", "4d", 0, 0.5, 0.25], ["Cl", "2b", 0, 0, 0.5]], "relaxed_in": "r²SCAN+rVV10", "starting_structure": "a calculated one from the Alexandria database"}, "values": {"sites": {"Sr1": {"Vzz_1e21_V_per_m2": 9.36, "asymmetry": 0.9, "isotope": "87Sr", "quadrupole_coupling_size_MHz": 69.1, "highest_NQR_line_MHz": 10.7}, "Sr2": {"Vzz_1e21_V_per_m2": 2.17, "asymmetry": 0.0, "isotope": "87Sr", "quadrupole_coupling_size_MHz": 16.0, "highest_NQR_line_MHz": 2.67}, "As": {"Vzz_1e21_V_per_m2": -3.84, "asymmetry": 0.0, "isotope": "75As", "quadrupole_coupling_size_MHz": 28.9, "highest_NQR_line_MHz": 14.5}, "Se": {"Vzz_1e21_V_per_m2": 1.2, "asymmetry": 0.0}, "Cl": {"Vzz_1e21_V_per_m2": 0.26, "asymmetry": 0.0, "Vzz_axis": "along c (towards a neighbouring Sr)", "isotope": "35Cl", "quadrupole_coupling_size_MHz": 0.519, "highest_NQR_line_MHz": 0.26}}}, "ground_state": {"method": "r²SCAN+rVV10", "program": "dft", "energy_above_hull_meV_per_atom": 3, "magnetic_order": "none"}, "notes_on_the_results": {"notes": ["By Löwdin's projections, Cl's p orbital along the axis of Vzz holds 1.82 electrons, and the two across it 1.81 each on average. These counts move charge from anions to cations, so they compare only between sites with like neighbours, and to about 0.03 electron. In our tests an imbalance of under 0.2 electron followed the gradient poorly.", "Where the asymmetry is near 1, Vzz's sign and axis say little."]}, "run_times": {"this_property": ["r²SCAN+rVV10 single point with electric field gradients (8 atoms, 147 k-points): 22 s on 4 vCPUs (Intel Xeon).", "r²SCAN+rVV10 single point (8 atoms, 147 k-points): 24 s on 4 vCPUs (Intel Xeon).", "Together these used 3.1 vCPU-minutes."]}}